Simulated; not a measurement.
{"formula": "Cu3(P2O7)2", "space_group": "P-1", "property": "effective masses", "method": {"name": "r²SCAN without spin–orbit coupling or phonons, as the bare bands' conductivity masses, averaged over each edge's carriers at 300 K", "program": "The DFT code and BoltzTraP2 26.3.1"}, "notes": ["A carrier's mass is the harmonic mean over directions.", "The distance to the next band is the least at one k-point, among the states within 0.1 eV of the edge.", "A density-of-states mass is that of one band with both spins which would hold as many carriers.", "The moments are held in their order, which a real crystal may have lost at 300 K. Another order, even of nearly the same energy, can halve or double a heavy mass.", "Coordinates of k are in the reciprocal axes of the conventional cell.", "The remaining notes are on the crystal's structure and ground state.", "r²SCAN can choose the wrong magnetic order, or give one to a crystal that really has none."], "caution": "Some of these results are doubtful; see the notes after them.", "values": {"electron_mass_mₑ": 6.1, "electron_masses_by_direction_mₑ": {"at 25° from the normal to the bc plane": 3.6, "at 12° from [111]": 6.0, "at 17° from the normal to the ac plane": 20}, "electron_density_of_states_mass_mₑ": 5.8, "effective_density_of_conduction_states_at_300_K_per_cm3": 3.5e+20, "conduction_bottom_at": "zone-boundary point k = (0, 0, 0.5)", "distance_to_the_next_conduction_band_of_its_spin_eV": 0.03, "distance_to_the_conduction_bottom_of_the_other_spin_eV": 0.03, "hole_mass_mₑ": 6.7, "hole_masses_by_direction_mₑ": {"at 9° from [10−1]": 3.7, "at 16° from b": 7.0, "at 31° from [1−11]": 26}, "hole_density_of_states_mass_mₑ": 7.4, "effective_density_of_valence_states_at_300_K_per_cm3": 5e+20, "valence_top_at": "zone-boundary point k = (0.5, 0, 0)", "distance_to_the_next_valence_band_of_its_spin_eV": 0.05, "distance_to_the_valence_top_of_the_other_spin_eV": 0.03}, "structure": {"cell": {"a": 4.564, "b": 7.156, "c": 8.121, "alpha": 72.32, "beta": 76.46, "gamma": 76.07}, "sites": [["Cu", "1a", 0, 0, 0], ["Cu", "2i", 0.0241, 0.735, 0.4556], ["P", "2i", 0.3558, 0.3427, 0.7814], ["P", "2i", 0.4059, 0.7686, 0.7029], ["O", "2i", 0.1941, 0.225, 0.9483], ["O", "2i", 0.2193, 0.3899, 0.6138], ["O", "2i", 0.2432, 0.2633, 0.3376], ["O", "2i", 0.2712, 0.8441, 0.5335], ["O", "2i", 0.32, 0.5573, 0.8133], ["O", "2i", 0.2991, 0.7484, 0.2475], ["O", "2i", 0.288, 0.912, 0.8147]], "relaxed_in": "r²SCAN", "starting_structure": "a calculated one from the Alexandria database"}, "ground_state": {"method": "r²SCAN", "program": "dft", "energy_above_hull_meV_per_atom": 53, "magnetic_order": "ferromagnetic", "kind_of_order_is_decided_in_this_method": false}, "notes_on_the_results": {"notes": ["The gap of these bands, 0.55 eV, is well under HSE06's, 1.77, but HSE06 can overstate the gaps of such compounds, so either may be the nearer.", "The real crystal may be a metal, without these band edges.", "The remaining notes are on the crystal's structure and ground state.", "The magnetic order is undecided, since the lowest states are too close to rank with confidence.", "Without a U, the gap in r²SCAN of a compound with moments on an open d shell can be several times too narrow."], "on_the_method": {"known_error": "We have no test on magnets or on bands as narrow as its electrons' and holes', whose masses depend strongly on the functional, and whose real carriers often hop as small polarons."}}, "run_times": {"this_property": ["r²SCAN single point with band energies, 6 runs (21 atoms, 512 k-points, spin-polarised): from 48 s (bands at 1 k-point) to 2.0 min (bands at 320 k-points) on 16 vCPUs (AMD EPYC), summing to 7.5 min.", "BoltzTraP2, band interpolation and Boltzmann transport (21 atoms, 9 bands, 405 irreducible k-points): 8 s on 4 vCPUs (AMD EPYC).", "Together these used 2.0 vCPU-hours."]}}